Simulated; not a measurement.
{"formula": "Rb3PaNp3S8", "space_group": "R-3m", "property": "Mössbauer parameters", "of": {"nucleus": "237Np"}, "method": {"name": "r²SCAN+rVV10", "program": "dft", "known_error": "In our tests its isomer shifts missed 6 measured ones by 6 mm/s on average, of a range of 92."}, "notes": ["The parameters are for atoms at rest. They are calculated with harder PAW data than usual. Velocities are for the γ ray of 59.54 keV. The coupling is eQVzz, for the ground level's tabulated quadrupole moment Q of +3886 mb (Stone, IAEA, INDC(NDS)-0833, 2021).", "The isomer shift is against NpAl₂, from the density at the nucleus by a straight line that is fitted to the measured shifts of 6 sites. So few sites, of which only one is in a metal, make the known error itself unsure. The one of Np(VI) was missed by 16 mm/s when it was left out of the fit. We haven't compared this nucleus's calculated couplings with measured ones.", "Spin–orbit coupling is left out, which can move the gradients at and beside Pa and Np. In our tests it moved some heavy elements' by next to nothing, and Bi's in Bi₂Se₃ by over half.", "The gradients are those of the magnetic state, whose order, uneven filling of the orbitals or slight distortion can give a site a gradient or an asymmetry that the structure's symmetry forbids.", "The remaining notes are on the crystal's structure and ground state.", "Few compounds of Pa have been made, so a missing competing phase is likelier than usual.", "A partly filled 5f shell has several states in r²SCAN, and a calculation can end in one that is up to 0.1 eV per atom above the lowest, with another gap and another ranking of the magnetic orders.", "The ground state's moments on protactinium and neptunium are the spins alone, without the orbital moments that spin–orbit coupling brings. The real moments on protactinium and neptunium, and their order, may be quite different, or they may vanish.", "r²SCAN puts the filled 5f levels of protactinium and neptunium too high and the empty ones too low, so the real gap may be much wider than r²SCAN's.", "r²SCAN+rVV10 can choose the wrong magnetic order, or give one to a crystal that really has none."], "caution": "The crystal's structure or ground state is in some doubt; see the notes after the results.", "structure": {"cell": {"a": 8.267, "c": 23.036}, "sites": [["Rb", "9d", 0.5, 0, 0.5], ["Pa", "3a", 0, 0, 0], ["Np", "9e", 0.5, 0, 0], ["S", "6c", 0, 0, 0.2684], ["S", "18h", 0.1627, 0.8373, 0.0636]], "relaxed_in": "r²SCAN+rVV10", "starting_structure": "a calculated one from the Alexandria database"}, "values": {"sites": {"Np": {"isomer_shift_mm_per_s": 22, "quadrupole_coupling_mm_per_s": null}}}, "ground_state": {"method": "r²SCAN+rVV10", "program": "dft", "energy_above_hull_meV_per_atom": 12, "magnetic_order": "ferromagnetic", "kind_of_order_is_decided_in_this_method": false}, "notes_on_the_results": {"notes": ["At Np the calculation gives a quadrupole coupling eQVzz of +37.11 mm/s, from Vzz = +19.0 at 66° to its shortest bond (to S) and η = 0.10, with Vzz in 10²¹ V/m².", "No quadrupole coupling is given as a value, since the f shell may be partly filled, and this calculation can't be relied on for which of its orbitals are filled.", "No hyperfine field is given, since at Np it usually comes mostly from the 5f electrons' orbital moment, which needs spin–orbit coupling.", "The remaining notes are on the crystal's structure and ground state.", "The magnetic order is undecided, since the lowest states are too close to rank with confidence.", "The gap depends on the order: in r²SCAN+rVV10 and on the same k-points, another state, with opposed spins and no net moment, has a gap that is 0.12 eV wider."]}, "run_times": {"this_property": ["r²SCAN+rVV10 single point with electric field gradients (15 atoms, 98 k-points, spin-polarised, 800 eV cutoff): 31 min on 16 vCPUs (Intel Xeon)."]}}